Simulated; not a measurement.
{"material": "amorphous SiO₂/largely crystalline HfO₂ with an oxide layer of 75% Li and 25% Mo", "family": "dipole layers between amorphous silica and largely crystalline hafnia", "design": {"dopant": "Mo", "codopant": "Li", "share": 75}, "added_cations_1e14_per_cm2": {"Li": 5.44, "Mo": 1.81}, "method": "Learned potentials made this structure. NEP89 quenched the two films, and PET-MAD relaxed them, and then, with every mass set to 25 u, melted the middle of the stack at 5000 K, held it at 3200 K for 4.5 ps, cooled it to 1400 K in 9 ps and then to 100 K, and relaxed it. r²SCAN at 500 eV (PAW, Γ point, dipole correction) then relaxed it for up to 12 steps, towards 0.12 eV/Å. Atoms tagged 0 stayed where the potentials put them, and those tagged 2 moved as one body. The undoped stacks' and crystalline oxides' values were calculated beforehand in the DFT code, with the same PAW files. A threshold shift is the vacuum step of a blank, which is the same stack with a layer of HfO₂, less this stack's.", "check_against_measurements": "This method missed its check: for six elements, differences between mean shifts were 0.32 V off, where 0.25 was allowed and predicting no change gives 0.44. That supports a large change's direction, and not its size. The other quantities are unchecked. No measured shift was compared for Li. No measured shift was compared for Mo.", "limits": "There is no silicon channel, gate metal or fixed charge, and the layer was put at the interface by hand. The potentials have no explicit long-range electrostatics. PET-MAD's energies favour large dipoles more than r²SCAN's do, so it probably exaggerates differences between layers. The slab's free faces can set its gap. The melt's height is fixed by an assumed volume for each oxide, which the added thickness mostly repeats.", "note": "This is one small glass. Its step scatters from glass to glass by 0.6 to 1.2 V, depending on the layer, so only the mean of many is a prediction. A state's shares are as the DFT code divides it among the atoms, and another division would give other shares.", "zero_of_the_shifts": "The blank only adds HfO₂ to HfO₂, which should shift nothing, yet its vacuum step lies 0.26 ± 0.05 V from that of the stack with no layer, for an unknown cause. So the zero of these shifts is unsure by about that much, and those from the blank were mostly more negative than the measured ones.", "threshold_shift_of_all_cells_V": {"mean": -0.818, "standard_error": 0.082, "cells": 128, "mean_from_the_stack_with_no_layer": -0.553}, "r2SCAN": {"vacuum_step_hafnia_less_silica_eV": -0.202, "slab_gap_eV": 3.067, "highest_filled_state_shares": {"O": 0.95, "Si": 0.0, "Hf": 0.04, "Mo": 0.01, "Li": 0.0}, "lowest_empty_state_shares": {"O": 0.39, "Si": 0.0, "Hf": 0.05, "Mo": 0.56, "Li": 0.0}, "threshold_shift_V": -1.424, "largest_force_left_eV_per_angstrom": 0.035, "dopants": {"Li": {"effective_coordination_number": 2.74, "oxygen_bond_angstrom": 1.931, "share_of_its_oxygens_on_Si": 0.77, "share_of_its_oxygens_on_Hf": 0.23}, "Mo": {"effective_coordination_number": 4.23, "oxygen_bond_angstrom": 1.802, "share_of_its_oxygens_on_Si": 0.11, "share_of_its_oxygens_on_Hf": 0.78}}, "Si_O_Si_bridges": 43, "oxygens_on_one_Si": 10, "O_O_bonds": 0}, "structure_from_the_learned_potentials": {"cell_angstrom": [10.5, 10.5, 28.0], "elements": "O Si O O O O O O O O O O O Si Si Si O O Si Si O O O O Si Si O Si Si O Si O Si O O O O Si O Si Si O O O Si O O O O O Si O O O O O O O Si O Si O Si O O Si Si Si Si O O O O Hf O O O Hf O O O Hf O O Hf O O Hf Hf O O Hf O O O O Hf O O O O Hf Hf O Hf O Hf Hf O Hf O O O Hf O O Hf O O Hf O O O Hf Hf O Hf O O O O Hf Hf O O Hf O O O O O Hf O O O Mo O O Li O O O O Li Li Mo O O Li Li Li", "tags": "10011000111011110011001000001110011011000111110101101001111000011100110012112122211122112221111112212122222121121222112122112111221221122111222111111111111111111", "positions_angstrom": [[7.492, 8.082, 11.651], [8.002, 7.991, 5.909], [7.133, 3.147, 7.28], [8.156, 6.514, 9.451], [10.398, 2.862, 10.354], [8.863, 3.274, 5.372], [6.727, 7.056, 5.523], [1.797, 2.548, 8.359], [10.3, 4.118, 12.758], [3.902, 6.139, 14.126], [2.062, 6.282, 10.802], [3.029, 1.208, 6.445], [9.471, 9.655, 12.275], [6.064, 8.903, 11.93], [10.48, 0.281, 12.883], [1.21, 7.368, 11.693], [7.755, 9.486, 5.248], [6.931, 1.698, 5.023], [5.354, 6.634, 13.573], [2.409, 6.689, 14.527], [6.109, 5.636, 7.655], [7.339, 0.576, 7.384], [0.663, 0.499, 9.484], [2.779, 5.827, 8.261], [5.842, 5.8, 6.068], [6.678, 1.872, 8.15], [9.803, 2.257, 7.828], [6.895, 0.259, 5.825], [4.13, 9.481, 9.589], [1.778, 7.415, 13.192], [9.672, 3.01, 11.816], [10.271, 7.116, 8.04], [10.006, 3.238, 6.51], [1.337, 8.826, 10.971], [7.123, 1.978, 9.683], [5.298, 10.439, 5.827], [4.382, 3.754, 8.97], [6.741, 3.136, 10.802], [10.113, 4.796, 6.955], [2.876, 5.554, 6.661], [8.895, 7.682, 8.699], [5.469, 2.748, 11.632], [8.099, 3.436, 11.661], [5.5, 9.445, 10.47], [9.078, 8.407, 11.336], [1.31, 0.643, 12.024], [8.03, 8.326, 7.494], [5.038, 7.73, 12.372], [1.516, 6.285, 6.076], [6.298, 9.963, 13.111], [1.618, 10.367, 10.646], [4.183, 9.732, 7.993], [6.694, 4.52, 9.904], [0.881, 2.665, 5.86], [4.234, 6.1, 5.938], [9.215, 8.856, 9.788], [10.08, 7.15, 11.668], [3.296, 8.134, 9.563], [3.184, 6.548, 9.652], [3.01, 3.944, 6.468], [10.464, 6.344, 6.616], [6.355, 4.455, 5.253], [4.367, 0.51, 7.031], [9.511, 1.592, 12.617], [3.18, 0.15, 10.251], [5.367, 4.937, 9.003], [2.219, 2.569, 6.779], [7.271, 3.165, 5.667], [0.395, 2.039, 9.038], [4.757, 6.16, 9.924], [9.401, 7.14, 5.61], [5.075, 1.674, 7.933], [7.754, 10.042, 18.858], [9.232, 10.162, 22.549], [4.853, 7.552, 17.126], [6.397, 5.41, 16.976], [5.732, 8.699, 21.155], [7.81, 6.373, 15.78], [2.232, 0.922, 20.969], [2.233, 3.447, 21.157], [7.483, 0.956, 22.924], [6.683, 9.549, 15.244], [9.977, 10.231, 17.487], [6.202, 5.393, 13.039], [7.481, 7.58, 21.445], [3.981, 6.206, 22.916], [7.388, 2.098, 19.298], [5.986, 0.579, 18.626], [2.233, 10.164, 22.55], [3.984, 9.014, 22.976], [9.23, 0.916, 20.966], [8.95, 8.467, 18.156], [0.08, 2.63, 15.26], [0.573, 1.627, 19.291], [8.051, 0.464, 14.891], [7.965, 8.451, 16.306], [9.184, 1.071, 18.869], [3.983, 0.956, 22.92], [2.233, 8.697, 21.158], [8.534, 4.362, 16.027], [5.733, 6.173, 20.964], [2.608, 4.423, 19.075], [3.982, 2.331, 21.449], [9.232, 3.442, 21.16], [5.732, 4.916, 22.545], [7.479, 3.766, 22.975], [3.981, 7.582, 21.447], [9.767, 0.931, 15.772], [7.481, 9.014, 22.972], [5.709, 6.392, 18.73], [5.805, 10.392, 16.724], [0.484, 3.763, 22.975], [5.569, 2.444, 17.445], [5.733, 10.165, 22.549], [9.234, 8.693, 21.157], [0.48, 6.204, 22.925], [9.649, 5.667, 19.002], [2.825, 1.187, 16.818], [9.236, 6.166, 20.964], [2.427, 0.66, 18.86], [2.227, 6.17, 20.966], [3.983, 3.766, 22.975], [3.379, 2.474, 19.173], [10.242, 4.508, 14.745], [0.482, 7.577, 21.45], [0.585, 4.402, 19.05], [7.369, 3.599, 17.516], [4.504, 4.908, 19.064], [0.483, 9.013, 22.977], [7.482, 6.207, 22.916], [7.906, 4.691, 19.003], [2.232, 4.914, 22.548], [7.481, 2.329, 21.45], [2.251, 6.284, 17.997], [4.062, 7.57, 19.354], [0.483, 2.328, 21.449], [5.732, 3.448, 21.155], [10.448, 7.587, 19.271], [4.33, 2.791, 14.927], [2.173, 9.212, 18.086], [5.735, 0.922, 20.968], [9.232, 4.914, 22.549], [0.48, 0.954, 22.921], [2.585, 7.746, 15.752], [1.435, 5.486, 14.959], [3.111, 7.759, 17.614], [8.957, 6.06, 14.226], [6.256, 7.477, 14.671], [4.106, 2.433, 10.202], [8.736, 2.068, 17.198], [9.262, 6.598, 17.228], [7.508, 7.411, 19.247], [4.237, 10.436, 19.114], [8.102, 5.37, 12.74], [8.038, 4.949, 8.571], [3.904, 2.584, 16.579], [2.919, 3.969, 17.003], [0.324, 10.44, 14.38], [7.695, 0.79, 13.07], [6.726, 6.463, 10.662], [5.139, 3.754, 13.213]]}, "structure_after_r2SCAN": {"cell_angstrom": [10.5, 10.5, 28.0], "elements": "O Si O O O O O O O O O O O Si Si Si O O Si Si O O O O Si Si O Si Si O Si O Si O O O O Si O Si Si O O O Si O O O O O Si O O O O O O O Si O Si O Si O O Si Si Si Si O O O O Hf O O O Hf O O O Hf O O Hf O O Hf Hf O O Hf O O O O Hf O O O O Hf Hf O Hf O Hf Hf O Hf O O O Hf O O Hf O O Hf O O O Hf Hf O Hf O O O O Hf Hf O O Hf O O O O O Hf O O O Mo O O Li O O O O Li Li Mo O O Li Li Li", "tags": "10011000111011110011001000001110011011000111110101101001111000011100110012112122211122112221111112212122222121121222112122112111221221122111222111111111111111111", "positions_angstrom": [[7.484, 8.153, 11.628], [8.002, 7.991, 5.909], [7.133, 3.147, 7.28], [8.151, 6.525, 9.461], [10.404, 2.915, 10.333], [8.863, 3.274, 5.372], [6.727, 7.056, 5.523], [1.797, 2.548, 8.359], [10.313, 4.216, 12.705], [3.915, 6.285, 14.119], [2.05, 6.295, 10.783], [3.029, 1.208, 6.445], [9.483, 9.691, 12.247], [6.068, 8.99, 11.896], [10.469, 0.323, 12.867], [1.205, 7.411, 11.647], [7.755, 9.486, 5.248], [6.931, 1.698, 5.023], [5.359, 6.756, 13.534], [2.432, 6.874, 14.493], [6.109, 5.636, 7.655], [7.339, 0.576, 7.384], [0.635, 0.525, 9.484], [2.779, 5.827, 8.261], [5.842, 5.8, 6.068], [6.678, 1.872, 8.15], [9.803, 2.257, 7.828], [6.895, 0.259, 5.825], [4.133, 9.504, 9.587], [1.806, 7.541, 13.124], [9.691, 3.078, 11.801], [10.271, 7.116, 8.04], [10.006, 3.238, 6.51], [1.321, 8.836, 10.867], [7.135, 1.991, 9.678], [5.298, 10.439, 5.827], [4.39, 3.744, 8.964], [6.754, 3.155, 10.793], [10.113, 4.796, 6.955], [2.876, 5.554, 6.661], [8.895, 7.682, 8.699], [5.485, 2.779, 11.632], [8.104, 3.478, 11.654], [5.52, 9.531, 10.429], [9.075, 8.444, 11.319], [1.323, 0.63, 12.02], [8.03, 8.326, 7.494], [5.02, 7.833, 12.322], [1.516, 6.285, 6.076], [6.278, 10.085, 13.043], [1.604, 10.384, 10.624], [4.183, 9.732, 7.993], [6.701, 4.523, 9.884], [0.881, 2.665, 5.86], [4.234, 6.1, 5.938], [9.204, 8.875, 9.763], [10.081, 7.187, 11.634], [3.344, 8.131, 9.577], [3.191, 6.551, 9.654], [3.01, 3.944, 6.468], [10.464, 6.344, 6.616], [6.355, 4.455, 5.253], [4.367, 0.51, 7.031], [9.528, 1.644, 12.562], [3.163, 0.165, 10.227], [5.368, 4.932, 9.0], [2.219, 2.569, 6.779], [7.271, 3.165, 5.667], [0.39, 2.061, 9.038], [4.752, 6.136, 9.933], [9.401, 7.14, 5.61], [5.075, 1.674, 7.933], [7.823, 10.388, 18.792], [9.325, 10.556, 22.452], [4.926, 7.849, 16.992], [6.468, 5.694, 16.903], [5.824, 9.092, 21.058], [7.888, 6.626, 15.725], [2.325, 1.315, 20.872], [2.326, 3.84, 21.06], [7.575, 1.349, 22.828], [6.631, 9.752, 15.2], [10.033, 10.534, 17.407], [6.161, 5.496, 12.957], [7.574, 7.974, 21.348], [4.073, 6.6, 22.819], [7.478, 2.462, 19.221], [6.053, 0.921, 18.565], [2.325, 10.557, 22.453], [4.076, 9.408, 22.879], [9.323, 1.309, 20.869], [9.008, 8.8, 18.05], [0.053, 2.8, 15.131], [0.648, 1.964, 19.171], [7.976, 0.672, 14.805], [7.973, 8.716, 16.211], [9.26, 1.4, 18.777], [4.075, 1.35, 22.823], [2.325, 9.09, 21.061], [8.679, 4.655, 16.074], [5.826, 6.566, 20.867], [2.674, 4.786, 18.96], [4.075, 2.725, 21.352], [9.325, 3.835, 21.063], [5.825, 5.309, 22.448], [7.572, 4.159, 22.878], [4.073, 7.976, 21.35], [9.706, 1.141, 15.677], [7.574, 9.408, 22.875], [5.777, 6.747, 18.634], [5.831, 10.666, 16.682], [0.576, 4.156, 22.878], [5.631, 2.758, 17.39], [5.826, 10.558, 22.452], [9.326, 9.087, 21.06], [0.572, 6.598, 22.828], [9.728, 6.023, 18.915], [2.843, 1.544, 16.729], [9.328, 6.559, 20.867], [2.489, 1.001, 18.762], [2.319, 6.564, 20.869], [4.075, 4.159, 22.878], [3.419, 2.84, 19.014], [10.264, 4.699, 14.692], [0.574, 7.97, 21.353], [0.651, 4.743, 18.981], [7.436, 3.906, 17.5], [4.559, 5.286, 19.026], [0.575, 9.406, 22.88], [7.574, 6.6, 22.82], [7.991, 5.043, 18.946], [2.324, 5.308, 22.451], [7.574, 2.722, 21.354], [2.28, 6.662, 17.958], [4.162, 7.958, 19.233], [0.575, 2.722, 21.352], [5.825, 3.842, 21.058], [10.507, 7.958, 19.171], [4.398, 3.06, 14.879], [2.276, 9.565, 17.938], [5.827, 1.316, 20.871], [9.325, 5.307, 22.452], [0.573, 1.347, 22.824], [2.623, 7.998, 15.648], [1.432, 5.7, 14.942], [3.182, 8.088, 17.502], [8.925, 6.176, 14.116], [6.293, 7.622, 14.581], [4.104, 2.466, 10.25], [8.699, 2.3, 17.082], [9.354, 6.937, 17.134], [7.572, 7.762, 19.148], [4.298, 10.821, 19.074], [8.03, 5.358, 12.734], [8.047, 4.956, 8.6], [3.958, 2.918, 16.537], [3.02, 4.358, 16.89], [0.268, 10.524, 14.379], [7.617, 0.956, 13.005], [6.712, 6.482, 10.696], [5.118, 3.855, 13.178]]}, "run_times": ["melt and quench of 2 cells with the learned potential PET-MAD, 64 runs (161 atoms): 2,026 to 5,312 s each on 4 vCPUs (AMD EPYC, Intel Xeon).", "r²SCAN relaxation, 128 runs (161 atoms): 101 to 1,311 s each on 16 vCPUs (AMD EPYC, Intel Xeon).", "HSE06 single point, 4 runs (161 atoms): 416 to 1,036 s each on 16 vCPUs (AMD EPYC, Intel Xeon)."]}